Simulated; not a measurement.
{"formula": "Ac2MgSnO6", "space_group": "P2_1/c", "property": "band gap", "method": {"name": "HSE06, without phonons or spin–orbit coupling, but for the values that name the coupling", "program": "dft", "known_error": "In our tests on crystals other than halides to which it gave 4 to 6 eV, HSE06 missed 14 measured band gaps by 0.4 eV on average, nearly always too narrow, and 28 edges of absorption by as much, either way."}, "notes": ["The change that spin–orbit coupling makes to the gap is from HSE06 made self-consistent with it.", "Coordinates of k are in the reciprocal axes of the conventional cell."], "structure": {"cell": {"a": 5.771, "b": 5.756, "c": 9.972, "beta": 125.32}, "sites": [["Mg", "2a", 0, 0, 0], ["Ac", "4e", 0.2439, 0.0218, 0.7497], ["Sn", "2d", 0.5, 0, 0.5], ["O", "4e", 0.1885, 0.2235, 0.4621], ["O", "4e", 0.2389, 0.7254, 0.4617], ["O", "4e", 0.3221, 0.0123, 0.2516]], "relaxed_in": "r²SCAN", "starting_structure": "a calculated one from the Alexandria database"}, "values": {"band_gap_eV": 5.38, "gap_type": "indirect", "valence_top_at": "zone-boundary point k = (0.5, 0, 0)", "conduction_bottom_at": "Γ", "least_direct_gap_eV": 5.62, "least_direct_gap_at": "Γ", "band_gap_with_spin_orbit_eV": 5.36, "least_direct_gap_with_spin_orbit_eV": 5.52}, "ground_state": {"method": "r²SCAN", "program": "dft", "energy_above_hull_meV_per_atom": 0, "band_gap_eV": 4.51, "band_gap_with_spin_orbit_eV": 4.49, "magnetic_order": "none"}, "run_times": {"this_property": ["HSE06 single point with band energies, 2 runs (20 atoms): 8 s (18 k-points, bands at 1 k-point) and 13 s (24 k-points, bands at 6 k-points) on 32 vCPUs (AMD EPYC).", "HSE06+SOC single point with band energies (20 atoms, 18 k-points, bands at 1 k-point): 6.8 min on 32 vCPUs (AMD EPYC).", "Together these used 3.8 vCPU-hours."]}}